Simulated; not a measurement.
{"formula": "Mg6GaBi3", "space_group": "Pbam", "property": "orbital make-up of the electronic states", "method": {"name": "r²SCAN+rVV10, with Löwdin's projections of the states", "program": "our DFT code", "known_error": "In our tests on 61 crystals, our DFT code and VASP agreed within 0.05 eV on a centre and 1 point on a share nine times in ten, but another choice of orbitals often changes a share by 10 to 60% of itself, and typically moves a centre by 0.1 eV, or by 0.3 for an early metal's d and 0.7 for a metal's p."}, "notes": ["Our DFT code projects the states on free atoms' orbitals, made orthogonal by Löwdin's method, and our own script averages over energy, so counts and shares are approximate.", "A shell's centre is the mean energy of the middle 80% of its filled states, over all its element's atoms, and its marks are the means around their 10% and 90% points. Its count includes its share of the bonds, so a formally empty shell has one too.", "Energies are from the Fermi level, and states are counted down to −17 eV. A shell may have gaps between its marks, so its centre is a mean and needn't be a level. Weight in a distant band can pull a mark far out, and the centre too.", "Densities of states are of both spins, and are converged to about 5%, except beside narrow peaks and in dips. Those at the Fermi level are averaged over about 0.1 eV, so beside a steep edge they take in its tail.", "These states are calculated without spin–orbit coupling, which would split Bi 6p."], "caution": "Some of these results are doubtful; see the notes after them.", "structure": {"cell": {"a": 8.377, "b": 13.969, "c": 4.422}, "sites": [["Mg", "4g", 0.0524, 0.2819, 0], ["Mg", "4g", 0.1508, 0.9322, 0], ["Mg", "4h", 0.1994, 0.5771, 0.5], ["Ga", "2b", 0, 0, 0.5], ["Bi", "2c", 0, 0.5, 0], ["Bi", "4h", 0.1784, 0.7858, 0.5]], "relaxed_in": "r²SCAN+rVV10", "starting_structure": "a calculated one from the Alexandria database"}, "values": {"filled_shells": {"Ga 4s": {"electrons_per_atom": 1.7, "centre_eV": -6.39, "lower_mark_eV": -7.6, "upper_mark_eV": -2.2}, "Ga 4p": {"electrons_per_atom": 3.4, "centre_eV": -2.37, "lower_mark_eV": -5.2, "upper_mark_eV": -0.8}, "Bi 6s": {"electrons_per_atom": 1.9, "centre_eV": -11.31, "lower_mark_eV": -11.8, "upper_mark_eV": -8.3}, "Bi 6p": {"electrons_per_atom": 4.7, "centre_eV": -2.79, "lower_mark_eV": -4.8, "upper_mark_eV": -1.0}}, "states_at_the_fermi_level_per_eV_per_atom": 0.17, "mean_states_per_eV_per_atom_in_ranges_from_the_fermi_level": {"−1.5 to 0 eV": 0.34, "−0.3 to 0 eV": 0.15, "0 to 0.3 eV": 0.17, "0 to 1.5 eV": 0.31}, "shares_at_the_fermi_level_percent": {"Bi 6p": 25, "Ga 4p": 23, "Bi 6s": 2, "Ga 4s": 1, "the rest": 48}, "states_at_the_fermi_level_per_eV_per_atom_of_its_element": {"Ga 4s": 0.021, "Ga 4p": 0.4, "Bi 6s": 0.013, "Bi 6p": 0.14}}, "ground_state": {"method": "r²SCAN+rVV10", "program": "our DFT code", "energy_above_hull_meV_per_atom": 93, "magnetic_order": "none"}, "notes_on_the_results": {"notes": ["Within 1.5 eV of the Fermi level the density of states, per eV and atom and averaged over about 0.1 eV, is highest (0.55) at −1.15 eV. Within 1.5 eV of the Fermi level it is lowest (0.15) at −0.20 eV.", "The rest of the states lies in shells that aren't named, such as most elements' outer s, or in no orbital, as between the atoms. At the Fermi level it is so large that the named shells are a poor description. Most metals' empty p shells aren't projected on, so their neighbours' counts and shares take in part of that weight.", "The remaining notes are on the crystal's structure and ground state.", "The crystal's relaxation began in space group P2_1/c with 20 atoms in the primitive cell, and ended within 0.03 Å of the higher symmetry of space group Pbam."]}, "run_times": {"this_property": ["Our DFT code, r²SCAN+rVV10 single point with density of states (20 atoms, 120 k-points, 600-point k-mesh for the density of states): 3.2 min on 16 vCPUs (Intel Xeon)."]}}